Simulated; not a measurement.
{"what": "Modifying a surface, as before an etch: N replaced by 3 Cl, on bare NbN(100)", "coverage": "2 exchanges in the cell, which is 2.6 per nm², or 1/4 for each (1×1) cell of the unreconstructed face", "series": "The coverage changes, through 1, 2 and 4 in the cell.", "method": "Plane-wave PAW DFT in our DFT code, with a smooth cutoff centred on 570 eV, a shifted 4×4 mesh, a dipole correction, and Gaussian smearing of 0.2 eV, extrapolated to zero. Slabs and gases were relaxed in r²SCAN+rVV10. RPBE and rev-vdW-DF2 are single points on the r²SCAN+rVV10 structures and lattice, and of those only rev-vdW-DF2 has dispersion. The cell keeps the untreated lattice, so a modified layer can be strained. Energies have no zero-point, thermal or spin–orbit terms, and none is a barrier. Each slab's energy had a search for lower electronic states, spin-polarised ones included. Each gas is the lowest of a few shapes, in each functional's own lowest spin, which needn't be the measured ground state.", "starting_surface": "Nb₃₂N₃₂, over 77.5 Å². The slab was cut from the bulk crystal, with 4 atomic layers. The lowest 2 are held at the bulk's places.", "search": "Basin hopping with short anneals, on the learned potentials PET-MAD-XS and PET-MAD-S (1.6), which have no spin, tried 7,936 structures, with the added atoms on the surface, in its bonds and beneath it. The lowest structures on like materials and with other added elements were also tried here, first on a learned potential. The structure shown was missed by this coverage's own search, and made from the lowest with another element in the added one's place. The surface's own atoms could move, but none was added or lost beyond the exchange, which fixes only the net composition. A structure didn't count if a molecule had come off, if two like added atoms had bonded, if one lay among the held atoms, or if it stood over 6 Å above the starting top. DFT calculated 17 of them and relaxed 7, with PET-MAD-S choosing the optimiser's steps. DFT ranked them without spin, apart from the few that had a search for lower states, and then tried 1 of the others again with spin. The lowest in this cell needn't be the real surface's form, nor one that it can reach.", "known_errors": "This surface's values haven't been checked against measurements. On elemental metals, r²SCAN+rVV10 overbound 14 measured adatoms by a mean 12% of their bonds (0.41 eV), and RPBE erred by 5%. Against nine measured enthalpies of reactions among main-group gases, the bare electronic energies were off by a mean 2% (0.16 eV) in r²SCAN+rVV10, 8% in RPBE, 5% in rev-vdW-DF2 and 2% in HSE06. Against four of tungsten's fluorides, which also lack spin–orbit coupling, r²SCAN+rVV10 overbound by a mean 7% (0.9 eV). Removal energies haven't been checked against measurements, and aren't etch rates. They can jump by several eV between coverages, with how well the hole heals. Of about 1,600 whose remaining atoms another calculation also reached, a fifth were over 10% lower with the rest in its lowest known form. RPBE's removal energies can be far below the others'. In one test each on Si, TiN and HfO₂, relaxing the slabs in RPBE at its own volume raised them by 1, 5 and 19% (up to 0.65 eV), which closed under a fifth of that difference. A second search, twice as hard and from another seed, ended over 0.05 eV a cell above or below the first in 3 of 78 plain overlayers, and in 33 of 76 rebuilt layers. Those 33 differed by a median 3% of the mean reaction energy (0.04 eV), and four by over 10%. On the same structures and one k-point, VASP differed from our DFT code by a mean 0.7% in both 173 reaction energies (0.01 eV) and 100 removal energies (0.03 eV).", "doubts": ["Some of these results are doubtful; see the notes after them."], "lowest_structure_in_r²SCAN+rVV10": "The added atoms lie on the surface, and break none of its back bonds.", "reaction_energies_eV (negative is downhill)": [{"reaction": "N(surface) + 3 HCl(g) → 3 Cl(surface) + NH₃(g)", "mean_from_the_starting_surface": {"r²SCAN+rVV10": -3.76, "RPBE": -2.34, "rev-vdW-DF2": -3.18}, "methods_on_its_sign": "they agree", "mean_from_1_to_2_in_the_cell": {"r²SCAN+rVV10": -3.23, "RPBE": -1.59, "rev-vdW-DF2": -2.84}}, {"reaction": "N(surface) + 3/2 Cl₂(g) → 3 Cl(surface) + 1/2 N₂(g)", "mean_from_the_starting_surface": {"r²SCAN+rVV10": -5.65, "RPBE": -4.26, "rev-vdW-DF2": -4.92}, "methods_on_its_sign": "they agree"}], "taking_off_an_atom": {"about": "The energy to take one atom of the surface into the gas, alone or with ligands from within 5 Å. PET-MAD-S ranked up to 12 unlike atoms that have enough within that reach, mostly with only their own and the nearest others, and DFT relaxed what the easiest of those left behind. That had no further search, so each value is an upper bound on its reaction's energy in this cell. A lone atom was taken from a modified site. Bonds and moves are net changes, since a like atom can drop into the hole. Only these products were tried.", "from_this_surface": [{"leaves_as": "NbCl(g)", "its_unpaired_electrons_in_r²SCAN+rVV10": 4, "energy_eV": {"r²SCAN+rVV10": 7.49, "RPBE": 5.95, "rev-vdW-DF2": 8.05}, "methods_on_the_sign": "they agree", "bonds_cut": {"Nb–N": 5}, "its_ligands": "It had 1 of its 1 ligand already.", "atoms_tried": 3, "largest_move_of_the_rest_Å": 0.3}, {"leaves_as": "NbCl₅(g)", "its_unpaired_electrons_in_r²SCAN+rVV10": 0, "energy_eV": {"r²SCAN+rVV10": 4.96, "RPBE": 1.72, "rev-vdW-DF2": 4.73}, "methods_on_the_sign": "they agree", "bonds_cut": {"Nb–N": 5, "Nb–Cl": 4}, "its_ligands": "It had 1 of its 5 ligands, and took 4 from other atoms.", "atoms_tried": 2, "largest_move_of_the_rest_Å": 0.26}], "from_the_starting_surface": [{"leaves_as": "Nb(g)", "its_unpaired_electrons_in_r²SCAN+rVV10": 5, "energy_eV": {"r²SCAN+rVV10": 8.64, "RPBE": 7.92, "rev-vdW-DF2": 9.38}, "methods_on_the_sign": "they agree", "bonds_cut": {"Nb–N": 5}, "atoms_tried": 1, "largest_move_of_the_rest_Å": 0.2}]}, "the_modified_layer": {"about": "All in r²SCAN+rVV10, as means over each group. For the surface's own atoms, two numbers are the values before and after the modification. Bonds are judged by distance. A back bond joins two of the starting surface's atoms, other than H and terminal groups, and counts as broken once it's 25% longer or another atom has gone into it. ICOHP (more negative for a stronger covalent bond, and not a bond energy) and the bond order ICOBI come from our DFT code's own, still provisional projection, and compare only between bonds of the same elements. Bader's charges are left out where their basins are in doubt. Löwdin's depend on the projection, and show only trends.", "added_atoms": [{"atoms": "6 Cl, bonded to 1 Nb", "height_over_those_Å": 2.31, "Bader_charge_e": -0.5, "Löwdin_charge_e": -0.21, "Cl–Nb": {"length_Å": 2.308, "ICOHP_eV": -5.32, "ICOBI": 0.96}}], "lowest_and_highest_added_atom_over_the_starting_top_Å": [2.18, 2.19], "mean_distance_to_the_nearest_like_added_atom_Å": {"Cl": 3.11}, "the_surface's_atoms": [{"atoms": "6 Nb, bonded to 1 Cl of the added atoms", "rise_Å": 0.18, "Bader_charge_e": [1.81, 2.15], "change_of_Löwdin_charge_e": 0.14, "back_bonds_an_atom": {"before": 5.0, "kept": 5.0}, "kept_back_bonds": {"to": "N", "length_Å": [2.19, 2.204], "ICOHP_eV": [-3.76, -3.56], "ICOBI": [0.57, 0.518]}}], "broken_back_bonds_in_the_cell": 0}, "levels_eV": {"work_function_before_and_after": {"r²SCAN+rVV10": [3.18, 5.97], "RPBE": [3.0, 5.73], "rev-vdW-DF2": [3.56, 6.01]}, "its_change": {"r²SCAN+rVV10": 2.79, "RPBE": 2.73, "rev-vdW-DF2": 2.45}}, "other_structures": {"others_that_r²SCAN+rVV10_relaxed_to_within_0.01_to_0.2_eV_a_cell": 0, "some_with_other_sites_or_bonds (which needn't be the next lowest)": [{"r²SCAN+rVV10_energy_above_this_one_eV_a_cell": 0.25, "added_atoms": "4 Cl bonded to 1 Nb; 2 Cl bonded to 2 Nb. Broken bonds of the surface's own: 0."}]}, "structure": {"about": "Relaxed in r²SCAN+rVV10, in Cartesian Å, and without its 32 deepest atoms.", "cell": [[8.805, 0.0, 0.0], [0.0, 8.805, 0.0], [0.0, 0.0, 26.0]], "added": ["Cl 6.60 6.61 10.95", "Cl 2.20 2.21 10.95", "Cl 2.20 6.60 10.95", "Cl 6.60 2.20 10.95", "Cl 8.80 4.40 10.94", "Cl 4.40 0.00 10.94"], "others": ["Nb 8.80 4.40 8.66", "Nb 4.40 0.00 8.66", "Nb 2.19 6.61 8.63", "Nb 6.60 2.20 8.63", "Nb 6.60 6.61 8.63", "Nb 2.20 2.20 8.62", "N 2.20 0.00 8.56", "N 6.60 4.40 8.56", "N 4.40 2.20 8.56", "N 8.80 6.60 8.56", "N 4.40 6.61 8.56", "N 8.80 2.21 8.56", "N 2.19 4.40 8.56", "N 6.59 0.00 8.56", "Nb 8.80 0.00 8.46", "Nb 4.40 4.41 8.46", "N 8.80 4.41 6.44", "N 4.40 0.00 6.44", "N 2.20 6.61 6.42", "N 2.20 2.20 6.42", "N 6.60 2.20 6.42", "N 6.60 6.61 6.42", "Nb 6.76 0.00 6.41", "Nb 2.04 0.00 6.41", "Nb 2.35 4.41 6.41", "Nb 6.44 4.41 6.41", "Nb 8.80 6.76 6.41", "Nb 4.40 2.36 6.41", "Nb 8.80 2.05 6.41", "Nb 4.40 6.45 6.41"]}, "notes_on_the_results": {"doubts": ["In r²SCAN+rVV10 the work function of the slab's held back has moved by -0.25 eV (7%), so the slab is thin for this layer."]}, "run_times": ["r²SCAN+rVV10 relaxation of the starting surface in our DFT code, with other functionals' single points (64 atoms): 2,398 s on 16 vCPUs (Intel Xeon).", "r²SCAN+rVV10 relaxations of a gas in our DFT code, with other functionals' single points, 7 runs (1 to 6 atoms): 56 to 2,708 s each on 8 vCPUs (AMD EPYC, AMD EPYC 9755).", "relaxations with the treatment undone, on the learned potential PET-MAD-S (1.6): 51 s on 32 vCPUs (Intel Xeon 6975P-C).", "r²SCAN+rVV10 relaxations of the surfaces that products leave behind, in our DFT code, with other functionals' single points, 2 runs (63 to 66 atoms): 1,122 to 2,177 s each on 32 vCPUs (Intel Xeon 6975P-C).", "basin hopping on the learned potentials PET-MAD-XS and PET-MAD-S (1.6), 2 runs (68 atoms): 745 to 797 s each on 16 vCPUs (AMD EPYC, Intel Xeon).", "r²SCAN+rVV10 relaxations of a coverage's candidates in our DFT code, with other functionals' single points, 3 runs (68 atoms): 1,063 to 3,031 s each on 32 vCPUs (AMD EPYC 9755, Intel Xeon 6975P-C).", "relaxations with a learned potential, and not DFT, 3 runs (68 atoms): 1 to 2 s each on one shared H100.", "a look for atoms to remove, on the learned potential PET-MAD-S (1.6): 31 s on 32 vCPUs (AMD EPYC 9755)."]}